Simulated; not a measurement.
{"compound": "Ga(C14H26N3)(Me)2", "formula": "C16H32GaN3", "g_per_mol": 336.2, "ligands_with_charges_guessed_from_their_bond_lengths": {"C14H26N3": "CC(C)(C)NCc1ccc(CNC(C)(C)C)[n-]1, bound by 2 N in the start", "Me": "[CH3-], bound by 1 C in the start"}, "crystal": "This packing is hypothetical. The start is the measured structure of Al(C14H26N3)(Me)2 (at 150 K, Huang et al., 2011, doi:10.1039/c1dt10442j; COD 7016220), with its Al replaced by Ga. A real crystal of the compound, if there is one, may pack or join in another way, which would probably make it less volatile. As it's used here, it's in P-1 and is made of molecules, with 2 C16H32GaN3 in a primitive cell.", "method": "Plane-wave PAW DFT in VASP 6.6.1, at 520 eV, without spin–orbit coupling. rev-vdW-DF2 relaxed the crystal, with its cell and in its starting symmetry unless a mode at Γ proved clearly unstable, and the free molecule. r²SCAN-D4, r²SCAN+rVV10 and, in all but the dearest crystals, PBE0-D4 are single points on those structures. The compound is taken to stay this crystal and to evaporate whole: melting, other crystal forms, the loss of a ligand and decomposition weren't calculated, so a value doesn't show that it can be sublimed. Each molecule is in a cube that keeps it over 9 Å from its images, with a dipole correction. The crystal's k-mesh is 2×2×2 for its energies, in a primitive cell of 9.1×9.8×10.7 Å, and repeats over at least 10.5 Å for its relaxation. PBE0's exact exchange is cut off at 7 Å in both phases. No larger or smaller molecule was tried in the vapour. Its vibrations weren't calculated, so it has no vapour pressure, and the crystal's stability is untested.", "known_errors": ["In a check against measurements, rev-vdW-DF2 met our marks for enthalpies and temperatures, but missed our mark for changes between like compounds. They're mostly halides, carbonyls, cyclopentadienyls and β-diketonates, with no amide or alkoxide. Some vibrations, single points and gases' shapes were redone after its first scores.", "On 69 measured crystals the enthalpy's mean error was 13% in rev-vdW-DF2, 13% in r²SCAN-D4, 19% in r²SCAN+rVV10 and 11% in PBE0-D4, with biases of +8%, +3%, +17% and +3%. Part of that is the measurements', as two of one compound differ by 13% on average, in the 39 that have several. In rev-vdW-DF2 the change between 92 like pairs was off by 14 kJ/mol (81% of its mean size), with the right sign in 40 of the 53 changes of 10 kJ/mol or more.", "On 29, the kelvins at which a measured pressure is reached were off by 8%, 12%, 8% and 12%, in that order of methods, and the pressures by a mean 1.0, 1.6, 1.0 and 1.7 powers of ten. For the 16 metal-organics, hypothetical packings included, log10 of the calculated pressure over the measured one averaged +1.2, +1.9, +0.1 and +2.4, and 9 M(acac)3's entropies of sublimation were 12 to 20% too high, which r²SCAN+rVV10's high enthalpies offset.", "Hypothetical packings were off by 24% in 25 enthalpies and 15% in 6 temperatures, in rev-vdW-DF2. The worst temperature, ZrBr4's, was off by -44%.", "A second DFT program, our DFT code, repeated 44 early crystals' static energies on the same structures. It differed by a mean 1.5% in r²SCAN+rVV10, but was always lower in rev-vdW-DF2: by 4 to 7% for compounds with carbon, and by up to 18% for halides.", "In small crystals, 680 eV (six tested) or finer grids (five) moved the static energies by 0.6% at most. Another 3 Å on the least vacuum and the mesh's least repeat (eleven) moved them by up to 0.3%, or 2% in SbI3. A larger cell for the vibrations moved six crystals' entropies by up to 1.6%, and their lowest optical modes by up to 7%, but in 39 whose first cell had forces of over 0.04 eV/Å it moved the entropy by up to 6%, and in 17 of those a low mode by 10 to 58%. ", "For a random 30 early molecules of over 35 atoms, a longer search of the gas's shapes, from another seed, gained at most 0.6 kJ/mol (0.3% of the static energy). "], "spin": {"net_unpaired_electrons": "0", "about": "No other spin of the crystal's own molecule was calculated."}, "sublimation": [{"change": "Ga(C14H26N3)(Me)2, crystal → Ga(C14H26N3)(Me)2, gas", "static_energy_kJ_per_mol": {"rev-vdW-DF2": 137.6, "r²SCAN-D4": 128.3, "r²SCAN+rVV10": 141.7, "PBE0-D4": 125.5, "range": "16.2 kJ/mol, 12% of their mean size"}, "enthalpy_at_298_K_kJ_per_mol_guessed_as_2RT_less": {"rev-vdW-DF2": 132.6, "r²SCAN-D4": 123.4, "r²SCAN+rVV10": 136.7, "PBE0-D4": 120.5, "range": "16.2 kJ/mol, 13% of their mean size"}}], "parts_of_the_first_static_energy_kJ_per_mol": {"parting_the_rigid_molecules_in_rev-vdW-DF2": 147.1, "their_relaxing_in_the_gas_in_rev-vdW-DF2": -9.5, "the_D4_term_of_r²SCAN-D4": 76.5, "the_D4_term_of_PBE0-D4": 121.8}, "in_rev-vdW-DF2": {"mean_bonds_Å": {"relaxed_crystal": {"Ga–N": 2.129, "Ga–C": 1.983}, "gas": {"Ga–N": 2.226, "Ga–C": 1.979}}, "crystal": {"density_g_per_cm3": 1.243, "short_contacts_between_molecules_Å": {"C···H": 2.36, "H···H": 2.25, "N···C": 3.39, "Ga···C": 4.36}, "space_group": "P-1", "hall_symbol": "-P 1", "cell_Å_and_degrees": [9.073, 9.773, 10.722, 102.809, 94.902, 102.01], "fractional_sites": "Ga 0.5216 0.7335 0.2842; N 0.7068 0.6406 0.4535; N 0.5057 0.5264 0.2245; N 0.3500 0.6717 0.0983; C 0.5148 0.2951 0.2104; C 0.3963 0.2975 0.1148; C 0.5802 0.4380 0.2751; C 0.3942 0.4421 0.1279; C 0.7207 0.5033 0.3708; C 0.9765 0.7689 0.4715; C 0.8043 0.8614 0.6214; C 0.8919 0.6396 0.6405; C 0.1222 0.7505 0.1774; C 0.3227 0.9143 0.0988; C 0.1459 0.7050 0.9418; C 0.8448 0.7251 0.5457; C 0.2870 0.5128 0.0659; C 0.2342 0.7581 0.0788; C 0.6938 0.8641 0.2359; C 0.4069 0.7887 0.4292; H 0.5504 0.2006 0.2288; H 0.3185 0.2056 0.0478; H 0.6199 0.6190 0.5074; H 0.7432 0.4232 0.4244; H 0.8198 0.5278 0.3193; H 0.9422 0.8246 0.3991; H 0.0177 0.6757 0.4221; H 0.0733 0.8427 0.5393; H 0.7079 0.8331 0.6741; H 0.7738 0.9266 0.5558; H 0.9021 0.9278 0.6925; H 0.9206 0.5396 0.5894; H 0.7994 0.6113 0.6974; H 0.9935 0.7046 0.7078; H 0.1804 0.7940 0.2766; H 0.0565 0.6396 0.1686; H 0.0396 0.8151 0.1608; H 0.4040 0.9227 0.0285; H 0.3857 0.9567 0.1970; H 0.2437 0.9830 0.0854; H 0.0770 0.5938 0.9243; H 0.2236 0.7082 0.8685; H 0.0673 0.7745 0.9290; H 0.1766 0.4926 0.1027; H 0.2646 0.4673 0.9601; H 0.6543 0.9252 0.1702; H 0.7711 0.8027 0.1881; H 0.7589 0.9424 0.3234; H 0.4781 0.8020 0.5214; H 0.3025 0.7053 0.4235; H 0.3753 0.8919 0.4308; H 0.4277 0.6900 0.0349"}, "gas": {"Ga(C14H26N3)(Me)2": {"search": "The learned potential OrbMol-v2 relaxed 32 shaken starts, with any groups turned, and no other isomer tried. DFT relaxed the shape that it has in the crystal's start, and the potential's lowest. They ended within 0.3 kJ/mol.", "ligand_atoms_at_bonding_distance": "Ga has 2 C and 2 N", "dipole_D": 2.23, "structure_Å": "Ga 0.454 0.442 -0.004; N -1.347 1.256 1.556; N -0.931 -0.906 0.008; N 1.204 -1.396 -1.555; C -2.752 -2.085 0.595; C -2.167 -2.698 -0.552; C -1.957 -0.989 0.912; C -1.051 -1.936 -0.885; C -1.957 -0.008 2.039; C -0.378 1.937 3.741; C -0.566 3.541 1.832; C -2.630 2.810 3.046; C 1.892 -0.465 -3.754; C 3.507 -0.681 -1.858; C 2.708 -2.735 -3.046; C -1.242 2.369 2.551; C -0.081 -1.974 -2.021; C 2.310 -1.330 -2.560; C 1.873 0.195 1.353; C 0.235 1.855 -1.372; H -3.637 -2.419 1.133; H -2.530 -3.578 -1.079; H -1.933 1.595 0.781; H -2.983 0.125 2.430; H -1.334 -0.370 2.876; H 0.597 1.560 3.403; H -0.866 1.158 4.345; H -0.205 2.803 4.397; H 0.439 3.261 1.483; H -0.472 4.402 2.511; H -1.157 3.864 0.959; H -3.142 2.007 3.595; H -3.269 3.113 2.200; H -2.539 3.672 3.725; H 1.094 -0.936 -4.347; H 2.757 -0.322 -4.420; H 1.545 0.523 -3.422; H 3.822 -1.273 -0.983; H 3.258 0.334 -1.515; H 4.364 -0.618 -2.545; H 1.886 -3.229 -3.584; H 3.001 -3.375 -2.197; H 3.566 -2.674 -3.734; H -0.434 -1.349 -2.861; H 0.019 -3.007 -2.404; H 2.265 1.161 1.707; H 2.722 -0.378 0.952; H 1.474 -0.355 2.219; H -0.310 2.723 -0.973; H -0.334 1.464 -2.229; H 1.208 2.217 -1.738; H 1.533 -1.984 -0.778"}}}, "run_times": ["r²SCAN single point on a molecule, to choose its spin, in VASP (52 atoms): 69 s on 16 vCPUs (AMD EPYC).", "rev-vdW-DF2 relaxation of a crystal and its cell in VASP (104 atoms): 694 s on 16 vCPUs (Intel Xeon).", "single points on a crystal, up to r²SCAN+rVV10, in VASP (104 atoms): 500 s on 16 vCPUs (AMD EPYC).", "single points on a crystal, up to PBE0, in VASP (104 atoms): 4,179 s on 16 vCPUs (AMD EPYC).", "rev-vdW-DF2 single point on a molecule in its crystal's shape, in VASP (52 atoms): 125 s on 16 vCPUs (AMD EPYC).", "a search of a molecule's shapes, with the learned potential OrbMol-v2 (52 atoms): 193 s on 8 vCPUs (AMD EPYC).", "rev-vdW-DF2 relaxation of a molecule in VASP, 2 runs (52 atoms): 770 to 1,378 s each on 16 vCPUs (AMD EPYC, Intel Xeon).", "single points on a molecule, up to r²SCAN+rVV10, in VASP (52 atoms): 504 s on 16 vCPUs (Intel Xeon).", "single points on a molecule, up to PBE0, in VASP (52 atoms): 477 s on 16 vCPUs (Intel Xeon)."]}